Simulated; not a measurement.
{"film": "amorphous In–Ga–Zn oxide (In:Ga:Zn = 1:4:1)", "defect": "an oxygen vacancy", "series": "Oxygen vacancies in amorphous In–Ga–Zn oxide (In:Ga:Zn = 1:4:1), from site to site", "method": "Plane-wave PAW DFT in our DFT code, at the one k-point (¼, ¼, ¼) and at the film's own fixed lattice. r²SCAN found the structures, with the middle of a smooth cutoff at 330 eV in the searches and then at 540 eV. HSE06, DD-PBE0 and HISS are single points at those structures, at 510 eV. DD-PBE0 has 1/ε∞ = 0.294 of exact exchange, by the film's calculated ε∞, and HISS is a double range-separated hybrid. An even number of electrons was relaxed without spin, and then tested for a lower magnetic state in r²SCAN, but in the hybrids only at saddles with a narrow gap. \"HSE06, relaxed\" is no single point, but has each structure converged again in HSE06. At each charge DFT relaxed starting structures about the site, and for a full shell that stayed there a learned potential proposed more. The lowest form at the site was taken, which needn't be the lowest in the cell. Where hops were searched, it then settled, step by step, into any lower minimum that it reaches with its electrons kept, either over less than 0.2 eV or, if that minimum is no hop away, by a way no higher than its lowest hop. Values are for the settled form unless they say otherwise. A vacancy lies at that O site of the perfect film which is left over when all O are matched to those by the least movement, so it can move while trapped electrons stay on some of the same metals. An ionised one often settles at another site, and its main level then includes that move. Annealing, which wasn't done, would let an ionised one find lower sites and the glass close up further about it, and so raise its levels. A formation energy has the Fermi level at the conduction edge, counts O from ½O₂ and H from ½H₂ at rest, and has Kumagai and Oba's correction for a charge's images. A level (q/q′) is the Fermi level at which those charges tie. Levels are counted from the same method's conduction edge in the perfect cell, with its atoms at rest, so a negative one is in the gap and a positive one in the band. That edge is at Γ, from a 2×2×2 mesh. Electrons that spread over more than a quarter of the atoms are the band's, and give no value. Atoms' shares and charges, lengths and harmonic wavenumbers are r²SCAN's. A free energy adds the ideal gas and three modes for each atom that comes or goes, and no other change in the film's vibrations or edges. To see whether the glass itself had relaxed, each full shell's form was undone, with any missing O put back in the best of up to 25 holes. A form one hop away wasn't, and may include such a gain. It's the end of one of the lowest few hops, and others may end lower. In, Ga and Zn count as bonded to O within 2.65, 2.35 and 2.5 Å, and to H within 2.45, 2.2 and 2.25. A bond to O is broken or made if it passes that by 0.15 Å on both sides. Coordinates are in Å from the O, the vacant site, the H or the middle of two H.", "film's_making": "The film is modelled by 8 cubic, periodic and stoichiometric cells of 174 atoms, with no surface and no hydrogen of their own. A learned potential cooled each from a melt, at 10 K/ps from 1,900 to 700 K, at no pressure. r²SCAN relaxed the cells to zero pressure, though a cube keeps a shear stress of about 1 GPa, and aged them: it put a vacancy (neutral, and +2) or a proton at each O, or a hydride beside each metal atom, relaxed, undid that and relaxed again, and kept any form that was over 0.04 eV lower with no O–O or metal–metal bond. A wider search can still find lower ones. A sputtered or ALD film isn't made so, and its structure may differ.", "known_errors": "At 34 sites r²SCAN's search was repeated with twice the effort and another seed. Of their 60 forms, 49 kept their energy within 0.05 eV. Seven came out lower, by up to 0.4 eV (about 30% of r²SCAN's gap), and four higher, by up to 0.75. Forms in five compositions were relaxed again in cells eight times as large, in r²SCAN at the lower cutoff and with no new search. Some bare vacancies then gave their electrons to the band, and fell by 0.4 to 1.5 eV (30% of r²SCAN's gap or more), so the small cell can hold forms that a film wouldn't. They were all three neutral ones whose filled level lay within 0.3 eV of the conduction edge, three of 13 from there to 0.7, and seven of nine at +1 within 0.6, but none of 13 deeper forms. With electrons kept at the defect, 39 levels moved by 0.05 eV (root mean square; 4% of that gap), and 81 formation energies by 0.06, but 20 others, in which more than five atoms move over 0.5 Å, by 0.18 (15%). At the same structures, 16 r²SCAN levels differed in VASP by 0.04 eV, and 40 formation energies by 0.07 (root mean squares; 3 and 5% of the gap). From each method's conduction edge, 29 levels lay on average 0.57 eV higher in r²SCAN than in the RPA with G₀W₀'s edge, and 0.40 higher in HSE06 (19 and 14% of G₀W₀'s gap). DD-PBE0's and HISS's differed from the RPA's by 2 and 5% of it (root mean squares), though their gaps are 17% wider. Where the ionised vacancy barely stays at its site, how far it settles depends on the search. ", "lab_check": "We found no measured thermodynamic level or formation energy of this defect in an amorphous film, so those and their trends with composition are unchecked. In crystalline ZnO, each method makes the vacancy deep, with no stable +1 charge, as is observed. Its filled level's depth there was 32% (1.0 eV) less than its absorption peak's energy in HSE06, which misses our bar of 0.8 eV, and 9 to 11% less in DD-PBE0 and HISS. With no bar set, 53 neutral vacancies' filled levels in amorphous InGaZnO₄ were compared with the mean optical depths of states in two sorts of transistor, which were put down to vacancies only by comparison with DFT. On average HSE06's were 17 and 31% too shallow, DD-PBE0's 36 and 13% too deep, and HISS's within 15%. HSE06's gap of amorphous InGaZnO₄ is 21% under measured ones, and DD-PBE0's and HISS's are 8 to 9% over.", "cell": {"atoms": "In12 Ga48 Zn12 O102", "side_Å": 12.89, "film's_density_g/cm³": 5.53}, "site": "cell 7, site 161 (InGaZn2), an O that was chosen at random, apart from its cell's others", "that_O_in_the_perfect_film": {"its_metals_(and_how_many_O_each_has)": "Zn at 1.96 Å (4 O), Zn at 1.98 Å (5 O), Ga at 2.02 Å (6 O), In at 2.17 Å (6 O)", "Bader_charge_e": -1.29, "electron's_potential_energy_over_the_mean_at_O_eV": 0.05, "atoms_within_3.5_Å_xyz": "O 0.00 0.00 0.00; Zn 0.76 1.60 0.83; Zn -1.60 0.97 -0.66; Ga -0.80 -1.31 1.31; In 1.32 -1.45 -0.92; O 0.93 -2.13 1.14; O -2.46 -0.19 0.80; O -1.54 0.23 -2.50; O -1.75 -2.44 -0.06; O -0.33 3.02 0.00; O 0.81 1.27 2.69; O 3.03 -0.19 -1.03; O 1.27 1.96 -2.33; O -1.36 -0.46 3.04; O 2.54 2.23 0.32"}, "cell's_gap_eV": {"r²SCAN": 1.79, "HSE06": 2.99, "DD-PBE0": 4.14, "HISS": 3.94, "HSE06, relaxed": 3.04}, "calculated_static_permittivity_in_the_correction": 11.9, "charges": [{"charge": "+2", "starting_structures": "30, of which 3 went to another place or bonding", "has_settled_at_another_O_site": {"its_metals_(and_how_many_O_each_has)": "Ga at 1.92 Å (6 O), Ga at 2.05 Å (5 O), Ga at 2.07 Å (5 O), In at 2.20 Å (6 O)", "Bader_charge_e": -1.32, "electron's_potential_energy_over_the_mean_at_O_eV": 0.05}, "from_the_chosen_site_Å": 2.59, "film's_change": {"furthest_move": "O by 2.00 Å", "move_over_0.5_Å": "6 O, 2 Zn, 1 In and 3 Ga", "bonds_broken": "4 In–O, 6 Ga–O and 1 Zn–O", "bonds_made": "1 In–O, 3 Ga–O and 3 Zn–O"}, "atoms_within_3.5_Å_xyz": "O -1.23 -0.51 1.40; O -0.61 1.75 -0.73; Ga -1.82 0.92 0.34; Ga -0.27 -1.99 0.97; Ga 2.33 -0.06 0.27; O 1.50 -1.49 1.15; O 1.95 -0.50 -1.50; In 0.61 1.05 -2.21; O -0.74 -2.50 -0.82; O 2.10 1.71 0.78; O -2.86 -0.39 -0.76; Ga -1.95 -1.54 -1.89; O -0.93 -0.47 -2.96", "formation_energy_eV": {"r²SCAN": 3.01, "HSE06": 3.15, "DD-PBE0": 4.13, "HISS": 4.0, "HSE06, relaxed": 3.2}, "of_which_the_images'_correction_in_r²SCAN_eV": 0.42, "formation_energy_at_the_chosen_site,_before_it_settles_eV": {"r²SCAN": 3.85, "HSE06": 4.17, "DD-PBE0": 5.26, "HISS": 5.44, "HSE06, relaxed": 4.22}}, {"charge": "+1", "starting_structures": "3, of which 3 gave electrons to the conduction band", "no_form": "r²SCAN found none here, and the hybrids weren't tried."}, {"charge": "0", "starting_structures": "35, of which 2 gave electrons to the conduction band", "trapped_electrons": {"of_the_highest_filled_level": "Zn with 3 O has 16% (and gains 0.44 e), In with 4 O has 14% (and gains 0.50 e), Zn with 4 O has 12% (and gains 0.27 e)", "closest_of_those_metals": "Zn–Zn at 2.51 Å, against 2.86 in the perfect film"}, "film's_change": {"furthest_move": "In by 0.52 Å", "move_over_0.5_Å": "1 In"}, "atoms_within_3.5_Å_xyz": "Zn 0.73 1.38 0.63; In 1.06 -0.99 -0.90; Zn -1.36 0.97 -0.69; O -2.21 -0.22 0.76; O 0.82 -1.94 1.05; Ga -0.91 -1.54 1.54; O -1.44 0.18 -2.50; O 0.77 1.24 2.54; O -0.26 3.04 -0.02; O 3.03 -0.17 -1.16; O -0.01 -2.66 -1.91; O -1.95 -2.69 0.22; O 2.52 2.17 0.26; O -1.43 -0.50 3.12; O 1.35 2.06 -2.45", "trapped_electrons'_Kohn–Sham_level_eV": {"r²SCAN": -1.05, "HSE06": -1.72, "DD-PBE0": -2.71, "HISS": -2.27, "HSE06, relaxed": -1.75}, "formation_energy_eV": {"r²SCAN": 4.0, "HSE06": 3.82, "DD-PBE0": 3.93, "HISS": 4.32, "HSE06, relaxed": 3.8}}], "level_(+2/0)_from_the_conduction_edge_eV": {"r²SCAN": 0.5, "HSE06": 0.33, "DD-PBE0": -0.1, "HISS": 0.16, "HSE06, relaxed": 0.3}, "stable_charge_at_the_conduction_edge,_before_any_hop": {"r²SCAN": "+2", "HSE06": "+2", "DD-PBE0": "0", "HISS": "+2", "HSE06, relaxed": "+2"}, "those_methods_agree_on_it": false, "levels_with_every_charge_at_the_chosen_site_eV": {"(+2/0)": {"r²SCAN": 0.08, "HSE06": -0.17, "DD-PBE0": -0.66, "HISS": -0.56, "HSE06, relaxed": -0.21}}, "notes": ["At charge +2, the film doesn't go back once the defect is undone, but in r²SCAN stays 0.10 eV over where it began."], "note_on_the_runs": "A run of rough relaxations has up to four, with the time of all and the steps of the longest.", "run_times": ["rough r²SCAN relaxations of a search, in our DFT code, 19 runs (173 to 174 atoms): 63 to 512 s each on 8 vCPUs (AMD EPYC).", "relaxations with a learned potential, and not DFT, 2 runs (173 atoms): 5 to 6 s each on one shared H100.", "rough r²SCAN relaxations of a search, in our DFT code, 17 runs (173 to 174 atoms): 279 to 1,494 s each on 4 vCPUs (AMD EPYC, Intel Xeon).", "r²SCAN relaxation and single point, in our DFT code, 4 runs (173 to 174 atoms): 164 to 1,505 s each on 8 vCPUs (AMD EPYC, Intel Xeon).", "single points in HSE06, DD-PBE0, HISS, with the search for lower states, in our DFT code, 3 runs (173 atoms): 46 to 58 s each on one H100.", "HSE06 relaxation and single point, in our DFT code, 3 runs (173 atoms): 25 to 34 s each on one H100.", "the molecule O₂ in each method, in our DFT code (2 atoms): 68 s on one H200.", "r²SCAN force constants by finite differences, in our DFT code (174 atoms): 607 s on 8 vCPUs (Intel Xeon).", "rough r²SCAN relaxations of a search, in our DFT code (174 atoms): 8 s on one H200.", "r²SCAN relaxation and single point, in our DFT code (174 atoms): 13 s on one H200.", "single points in HSE06, DD-PBE0, HISS, with the search for lower states, in our DFT code (174 atoms): 37 s on one H200.", "HSE06 relaxation and single point, in our DFT code (174 atoms): 23 s on one H200.", "single points in r²SCAN, HSE06, DD-PBE0, HISS, with the search for lower states, in our DFT code (174 atoms): 114 s on one H200.", "single points in HSE06, with the search for lower states, in our DFT code (174 atoms): 35 s on one H200."]}